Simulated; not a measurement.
{"film": "amorphous Y₂O₃", "guest": "Cu", "charge": "0", "method": "Plane-wave PAW DFT in our DFT code, at Γ, in fixed periodic cells with one added atom of the guest. Many starts were proposed by a learned potential, and r²SCAN found every structure here, with a cutoff of 330 eV, coarse grids and a held total spin. Energies are single points at those structures, with a free spin and the program's search for lower electronic states, in r²SCAN, r²SCAN+rVV10 and PBEsol at 570 eV, and in HSE06 and DD-PBE0 at 510 eV. (The cutoffs are smooth, and the program's warnings quote their upper ends, 10% higher.) Another method may prefer another site, spin or path than r²SCAN's. DD-PBE0 is PBE0 with 1/ε∞ of exact exchange, here 0.26. A full shell with a wide gap was tested for a magnetic state only in r²SCAN. There is no spin–orbit coupling, and no thermal or zero-point term. A cell's highest filled and lowest empty Kohn–Sham levels are given where they lie at the guest, shifted for its images, which can put them outside the gap.", "cells": "The film is modelled by 6 periodic cells, with no surface, which were chosen from 12 for a low energy and a wide gap. First the learned potential PET-MAD-S 1.6 quenched them from the melt at a median rate of about 600 K/ps, with springs to keep hot anions from pairing. r²SCAN, in an earlier build of our DFT code, then aged each by keeping whichever of over 100 local disturbances lowered it, and r²SCAN+rVV10 relaxed it to zero stress. This record uses 1 of them. Cell 1 is left out, as its film partly crystallised during the searches.", "check_against_measurements": "This film and charge haven't been checked. In the method's main check, which it missed, singly charged ions' barriers in SiO₂ and As₂Se₃ were about a quarter too low. Six looser comparisons were from 56% too low to 31% too high, and four disputed or doubtful measurements were missed by factors of 2 to 9.", "known_errors": "Cells' barriers scatter by a median 21% of their mean. A missed chain leaves a barrier too high, and a missed site too low. Searched twice as hard from another seed, 11 barriers under 2.8 eV moved by a mean of 7% (37% at worst). Higher ones are usually too high: 11 moved by a mean of 12% (39% at worst), mostly downwards. The RPA, at r²SCAN's structures, differed from 113 full shells' barriers by a mean of 4%, and VASP's r²SCAN from 14 barriers by 1%. In cells four times as large, 9 barriers at charge +1 moved by a mean of 1.4%, and 3 other saddles weren't found again. Real films have rarer and deeper traps, and other defects, than a few small cells do.", "film_alone": {"atoms_in_a_cell": {"O": 63, "Y": 42}, "density_g_per_cm3": 5.19, "r²SCAN_permittivity_at_Γ_as_a_median_of_three_cells": {"static": 17.87, "optical": 3.85}, "gap_at_Γ_eV": {"r²SCAN": 4.22, "r²SCAN+rVV10": 4.15, "PBEsol": 3.64, "HSE06": 5.21, "DD-PBE0": 6.03}}, "definitions": "A cell's barrier is the highest top on the lowest chain of hops found that takes the guest from its lowest site to a site at least 10 Å away, and counts from the lowest site. The search, in r²SCAN, pulled the guest from the low sites in many directions, ran elastic bands between some of them, converged the saddles that mattered, and relaxed to both sides of each. The other methods were run only at the first site and r²SCAN's one or two highest tops, so they can miss their own highest. It's that atom's own barrier, with no field and no other defect. The charge is the whole cell's, and the barrier has no correction for its images. The film's strain energy is that of its atoms as they stand, with the guest taken away, over the untouched film. Its lasting change compares the last site with the first, each emptied and relaxed. Two of the film's atoms count as bonded up to 0.33 Å over their covalent radii's sum, unless both are Si, Ge, B or P and they share two or more N, O or C neighbours. A bond is listed as broken or made only if their distance also changes by over 0.5 Å, and a metal's contacts with metals, Si or Ge aren't listed.", "this_charge's_mean_energy_over_the_stablest_at_mid-gap_eV": {"r²SCAN": 1.47, "HSE06": 1.6}, "mean_barrier_eV": {"r²SCAN": 2.01, "r²SCAN+rVV10": 2.0, "PBEsol": 1.99, "HSE06": 2.14, "DD-PBE0": 2.15}, "methods_spread_percent_of_r²SCAN's": 8, "rates": {"about": "log₁₀ of the rate a second of such a move, from each method's mean barrier, with an assumed prefactor of 10¹³ a second, no field, and the film and the charge unchanged. An error of 0.2 eV is 1.5 powers of ten at 400 °C.", "100 °C": {"r²SCAN": -14.1, "r²SCAN+rVV10": -14.0, "PBEsol": -13.9, "HSE06": -15.9, "DD-PBE0": -16.0, "r²SCAN's_slowest_and_fastest_cells": [-14.1, -14.1]}, "400 °C": {"r²SCAN": -2.0, "r²SCAN+rVV10": -2.0, "PBEsol": -1.9, "HSE06": -3.0, "DD-PBE0": -3.1, "r²SCAN's_slowest_and_fastest_cells": [-2.0, -2.0]}}, "by_cell": {"cell 2": {"search": "11 paths that a learned potential proposed, 401 pulls and 13 bands met 160 sites and 52 converged saddles, in 17,491 force calls, of which the last 3,992 gained little or nothing.", "barrier_eV": {"r²SCAN": 2.01, "r²SCAN+rVV10": 2.0, "PBEsol": 1.99, "HSE06": 2.14, "DD-PBE0": 2.15}, "r²SCAN": {"lowest_site": {"film's_bonds_changed": {"broken": {"Y–O": 3}, "made": {"Y–O": 4}}, "neighbours_Å": "O 1.95, O 2.02, Y 3.02, Y 3.49, Y 3.59", "guest's_Bader_charge_e": -0.0, "cell's_moment_μB": 1.0, "guest's_Hirshfeld_moment_μB": 0.32, "highest_filled_level": {"over_the_film's_valence_edge_eV": 2.12, "share_on_the_guest": 0.44}, "lowest_empty_level": {"over_the_film's_valence_edge_eV": 3.41, "share_on_the_guest": 0.39}, "film's_strain_energy_eV": 0.5, "atoms_within_3.6_Å_of_the_guest_xyz": "O -0.48 -0.83 -1.70; O -0.44 -1.52 1.25; Y 0.69 -0.17 2.79; Y -1.73 -2.28 -0.60; Y 1.89 2.35 -0.14; Y -1.68 0.83 -2.48; Y 1.60 -1.12 -2.46; O -3.06 -0.64 0.42; O 2.82 0.64 -1.32; O -1.02 1.57 2.64; O 2.41 -2.09 -0.67; O 2.47 1.33 1.73; O -2.36 2.21 -0.71; Y 3.39 -0.56 0.62; O 2.30 -1.66 2.09; Y -2.95 1.51 1.40"}, "highest_top": {"distance_from_the_lowest_site_Å": 2.2, "film's_bonds_changed_since_then": {"broken": {"Y–O": 3}, "made": {"Y–O": 3}}, "neighbours_Å": "O 1.99, O 2.09, O 2.42, Y 2.54, Y 2.55", "guest's_Bader_charge_e": 0.09, "cell's_moment_μB": 1.0, "guest's_Hirshfeld_moment_μB": 0.29, "highest_filled_level": {"over_the_film's_valence_edge_eV": 2.4, "share_on_the_guest": 0.41}, "lowest_empty_level": {"over_the_film's_valence_edge_eV": 3.57, "share_on_the_guest": 0.33}, "film's_strain_energy_eV": 1.9, "atoms_within_3.6_Å_of_the_guest_xyz": "O 0.13 1.97 -0.27; O 2.00 -0.39 0.45; O 0.38 -0.92 -2.21; Y -2.40 -0.35 0.76; Y 1.87 0.89 -1.48; O -0.90 -0.10 2.50; Y 0.97 -1.78 2.00; Y -1.76 2.69 -1.17; Y -1.23 -2.41 -2.17"}, "hops": [{"top_eV": 2.01, "neighbours_at_the_top_Å": "O 1.99, O 2.09, O 2.42, Y 2.54, Y 2.55", "next_site_eV": 0.57, "neighbours_there_Å": "O 1.92, O 1.95, O 2.52, Y 2.77, Y 3.00", "guest_moves_Å": 5.2, "film's_largest_move_Å": 1.1, "lesser_sites_passed": 3}, {"top_eV": 1.5, "neighbours_at_the_top_Å": "O 1.80, O 1.96, O 2.10, Y 2.72, Y 2.81", "next_site_eV": 0.49, "neighbours_there_Å": "O 1.84, O 1.87", "guest_moves_Å": 0.1, "film's_largest_move_Å": 0.8, "lesser_sites_passed": 3}, {"top_eV": 0.75, "top_is": "the highest point of a pull or a band, as no saddle converged", "neighbours_at_the_top_Å": "O 1.91, O 1.96, Y 3.15", "next_site_eV": 0.47, "neighbours_there_Å": "O 1.95, O 2.14, Y 3.02", "guest_moves_Å": 0.5, "film's_largest_move_Å": 0.4, "lesser_sites_passed": 1}, {"top_eV": 0.91, "neighbours_at_the_top_Å": "O 2.02, O 2.29, Y 3.23, Y 3.25, Y 3.51", "next_site_eV": 0.67, "neighbours_there_Å": "O 1.99, O 2.09, O 2.13, Y 2.78", "guest_moves_Å": 2.3, "film's_largest_move_Å": 0.5, "lesser_sites_passed": 2}, {"top_eV": 1.18, "neighbours_at_the_top_Å": "O 1.88, O 1.90, O 2.12", "next_site_eV": 0.94, "neighbours_there_Å": "O 1.83, O 1.83, O 2.13", "guest_moves_Å": 0.9, "film's_largest_move_Å": 1.0, "lesser_sites_passed": 1}, {"top_eV": 1.81, "neighbours_at_the_top_Å": "O 1.84, Y 2.62, Y 2.66", "next_site_eV": 1.26, "neighbours_there_Å": "O 1.97, O 1.97, Y 2.75, Y 2.76", "guest_moves_Å": 3.4, "film's_largest_move_Å": 0.3, "lesser_sites_passed": 1}], "film's_bonds_changed_at_the_end": {"broken": {"Y–O": 5}, "made": {"Y–O": 4}}, "lasting_change_in_the_film_eV": 0.11}}}, "run_times": ["further relaxations at one charge, in r²SCAN at the searches' cutoff, in our DFT code (106 atoms): 110 s on one H200.", "a stretch of the search for hops, in r²SCAN at the searches' cutoff, in our DFT code, 2 runs (106 atoms): 613 to 1,410 s each on one H200.", "searches for saddles and their ends with a learned potential, and not DFT, 2 runs (106 atoms): 359 to 501 s each on one shared H100.", "saddles from proposed paths, in r²SCAN at the searches' cutoff, in our DFT code (106 atoms): 364 s on one H200.", "bands that could complete a lower chain, in r²SCAN at the searches' cutoff, in our DFT code (106 atoms): 73 s on one H100.", "a stretch of the search for hops, in r²SCAN at the searches' cutoff, in our DFT code (106 atoms): 770 s on one H100.", "single points in r²SCAN, with the search for lower states, in our DFT code, 4 runs (105 to 106 atoms): 136 to 828 s each on 8 vCPUs (AMD EPYC 9755).", "single points in r²SCAN, then r²SCAN+rVV10, then PBEsol, with the search for lower states, in our DFT code, 2 runs (106 atoms): 239 to 488 s each on 8 vCPUs (AMD EPYC, AMD EPYC 9755).", "single points in HSE06, then DD-PBE0, with the search for lower states, in our DFT code (106 atoms): 28 s on one H200.", "single points in HSE06, then DD-PBE0, with the search for lower states, in our DFT code (106 atoms): 42 s on one H100.", "relaxations of the film with the guest taken out, in r²SCAN at the searches' cutoff, in our DFT code (105 atoms): 242 s on 4 vCPUs (AMD EPYC 9755)."]}